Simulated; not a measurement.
{"formula": "LiRuCl2F4", "space_group": "P-42_1m", "property": "electric field gradients and quadrupole couplings", "method": {"name": "r²SCAN+rVV10", "program": "dft", "known_error": "In our tests on 74 crystals, none a known magnet or with a U, 83 quadrupole couplings lay typically 10% from the measured ones, but small ones can be far off, and in four salts with nearly degenerate d orbitals Fe's Mössbauer splittings were mostly 1.6 to 3 times too large."}, "notes": ["The gradients are for atoms at rest. Vzz is the tensor's principal value of largest size. A coupling is the size of eQVzz/h, for the isotope's tabulated quadrupole moment Q (Stone, IAEA, INDC(NDS)-0833, 2021). A site's number counts its element's sites in the structure's order.", "The remaining notes are on the crystal's structure and ground state.", "Without a U, the gap in r²SCAN+rVV10 of a compound with moments on an open d shell can be several times too narrow.", "r²SCAN+rVV10 can choose the wrong magnetic order, or give one to a crystal that really has none."], "caution": "Some of these results are doubtful; see the notes after them.", "values": {"sites": {"Li": {"Vzz_1e21_V_per_m2": -0.056, "asymmetry": 0.62, "isotope": "7Li", "quadrupole_coupling_size_MHz": 0.054, "highest_NQR_line_MHz": 0.029}, "Ru": {"Vzz_1e21_V_per_m2": 0.51, "asymmetry": 0.8, "isotope": "101Ru", "quadrupole_coupling_size_MHz": 5.7, "highest_NQR_line_MHz": 1.56}, "Cl": {"Vzz_1e21_V_per_m2": 17.1, "asymmetry": 0.2, "Vzz_axis": "towards a neighbouring Ru", "isotope": "35Cl", "quadrupole_coupling_size_MHz": 33.9, "highest_NQR_line_MHz": 17.1}, "F1": {"Vzz_1e21_V_per_m2": 12.8, "asymmetry": 0.32}, "F2": {"Vzz_1e21_V_per_m2": 15.0, "asymmetry": 0.0}}}, "structure": {"cell": {"a": 4.833, "c": 10.116}, "sites": [["Li", "2c", 0, 0.5, 0.0811], ["Ru", "2c", 0, 0.5, 0.7795], ["Cl", "4e", 0.2315, 0.7315, 0.6272], ["F", "4e", 0.1896, 0.6896, 0.9234], ["F", "4e", 0.225, 0.725, 0.2051]], "relaxed_in": "r²SCAN+rVV10", "starting_structure": "a calculated one, made by putting other elements into a structure from the Materials Project or the Crystallography Open Database and relaxing it with the learned potential PET-OMat"}, "ground_state": {"method": "r²SCAN+rVV10", "program": "dft", "energy_above_hull_meV_per_atom": 1, "magnetic_order": "antiferromagnetic"}, "notes_on_the_results": {"notes": ["By Löwdin's projections, Cl's p orbital along the axis of Vzz holds 1.55 electrons, and the two across it 1.82 each on average. These counts move charge from anions to cations, so they compare only between sites with like neighbours, and to about 0.03 electron. In our tests such counts followed large changes of a gradient, but not always those of about 10%.", "The gradients are those of the magnetic state, whose order, uneven filling of the orbitals or slight distortion can give a site a gradient or an asymmetry that the structure's symmetry forbids. Where it makes a site's atoms differ, the largest is given. Vzz runs from +0.41 to +0.51 at Ru. An NQR line leaves out the hyperfine field of that order, which would split it.", "Where the asymmetry is near 1, Vzz's sign and axis say little.", "The remaining notes are on the crystal's structure and ground state.", "The ground state leaves out spin–orbit coupling, which is strong on Ru, and can change or remove the moments, and with them the order and any gap."]}, "run_times": {"this_property": ["r²SCAN+rVV10 single point with electric field gradients (32 atoms, 90 k-points, spin-polarised): 56 s on 16 vCPUs (Intel Xeon).", "r²SCAN+rVV10 single point (32 atoms, 90 k-points, spin-polarised): 58 s on 16 vCPUs (Intel Xeon).", "Together these used 30 vCPU-minutes."]}}